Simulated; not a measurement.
{"material": "amorphous SiO₂/largely crystalline HfO₂ with an oxide layer of 75% Li and 25% Th", "family": "dipole layers between amorphous silica and largely crystalline hafnia", "design": {"dopant": "Th", "codopant": "Li", "share": 75}, "added_cations_1e14_per_cm2": {"Li": 5.44, "Th": 1.81}, "method": "Learned potentials made this structure. NEP89 quenched the two films, and PET-MAD relaxed them, and then, with every mass set to 25 u, melted the middle of the stack at 5000 K, held it at 3200 K for 4.5 ps, cooled it to 1400 K in 9 ps and then to 100 K, and relaxed it. r²SCAN at 500 eV (PAW, Γ point, dipole correction) then relaxed it for up to 12 steps, towards 0.12 eV/Å. Atoms tagged 0 stayed where the potentials put them, and those tagged 2 moved as one body. The undoped stacks' and crystalline oxides' values were calculated beforehand in the DFT code, with the same PAW files. A threshold shift is the vacuum step of a blank, which is the same stack with a layer of HfO₂, less this stack's.", "check_against_measurements": "This method missed its check: for six elements, differences between mean shifts were 0.32 V off, where 0.25 was allowed and predicting no change gives 0.44. That supports a large change's direction, and not its size. The other quantities are unchecked. No measured shift was compared for Li. No measured shift was compared for Th.", "limits": "There is no silicon channel, gate metal or fixed charge, and the layer was put at the interface by hand. The potentials have no explicit long-range electrostatics. PET-MAD's energies favour large dipoles more than r²SCAN's do, so it probably exaggerates differences between layers. The slab's free faces can set its gap. The melt's height is fixed by an assumed volume for each oxide, which the added thickness mostly repeats.", "note": "This is one small glass. Its step scatters from glass to glass by 0.6 to 1.2 V, depending on the layer, so only the mean of many is a prediction. A state's shares are as the DFT code divides it among the atoms, and another division would give other shares.", "zero_of_the_shifts": "The blank only adds HfO₂ to HfO₂, which should shift nothing, yet its vacuum step lies 0.26 ± 0.05 V from that of the stack with no layer, for an unknown cause. So the zero of these shifts is unsure by about that much, and those from the blank were mostly more negative than the measured ones.", "threshold_shift_of_all_cells_V": {"mean": -0.895, "standard_error": 0.072, "cells": 128, "mean_from_the_stack_with_no_layer": -0.631}, "r2SCAN": {"vacuum_step_hafnia_less_silica_eV": 1.616, "slab_gap_eV": 1.68, "highest_filled_state_shares": {"O": 0.95, "Si": 0.0, "Hf": 0.05, "Th": 0.0, "Li": 0.0}, "lowest_empty_state_shares": {"O": 0.53, "Si": 0.46, "Hf": 0.0, "Th": 0.0, "Li": 0.01}, "threshold_shift_V": -2.882, "largest_force_left_eV_per_angstrom": 0.08, "dopants": {"Li": {"effective_coordination_number": 2.49, "oxygen_bond_angstrom": 1.91, "share_of_its_oxygens_on_Si": 0.4, "share_of_its_oxygens_on_Hf": 0.73}, "Th": {"effective_coordination_number": 5.71, "oxygen_bond_angstrom": 2.35, "share_of_its_oxygens_on_Si": 0.42, "share_of_its_oxygens_on_Hf": 0.58}}, "Si_O_Si_bridges": 41, "oxygens_on_one_Si": 13, "O_O_bonds": 0}, "structure_from_the_learned_potentials": {"cell_angstrom": [10.5, 10.5, 28.0], "elements": "O O Si O O O O O O Si Si O Si Si Si O O O Si O O O Si O O O Si Si O O Si O O O Si O Si O O Si O O O O O Si O Si O Si Si O O Si Si Si O O O O O Si O O O O Si Si O O O O Hf O O Hf Hf O O Hf O O O Hf O O O O O O O O O Hf O O O Hf Hf O O Hf O Hf O O Hf O Hf O Hf O O O Hf O Hf Hf O O O O O Hf Hf O Hf Hf Hf Hf O O O O O O Hf O O O O Hf O O O O Th O O Li O O Li O Li Th Li Li Li", "tags": "011110111000001011111011111000010110111000100010011000110110111011010101211221211111222112112222112221111222212121111222221121121111112211222222111111111111111", "positions_angstrom": [[4.499, 5.243, 8.002], [0.385, 2.9, 10.108], [6.687, 5.424, 11.76], [8.789, 1.412, 17.191], [3.411, 5.725, 12.901], [5.368, 9.921, 7.832], [1.473, 6.617, 14.849], [1.145, 8.831, 9.379], [0.957, 5.161, 12.095], [0.792, 3.009, 8.652], [7.914, 2.068, 6.378], [8.447, 5.785, 8.511], [2.76, 0.124, 5.638], [0.438, 2.083, 5.868], [8.371, 7.307, 9.088], [2.792, 8.955, 5.224], [3.591, 1.536, 11.376], [9.496, 7.52, 10.291], [0.37, 0.451, 13.832], [9.173, 8.397, 8.111], [9.53, 10.233, 10.034], [0.823, 3.657, 5.483], [2.345, 8.826, 10.472], [5.857, 1.016, 9.842], [7.574, 9.55, 11.724], [8.312, 1.593, 11.316], [2.877, 0.595, 12.495], [3.788, 9.513, 8.025], [1.086, 4.467, 7.934], [6.609, 2.054, 5.373], [2.963, 7.455, 6.055], [2.983, 5.17, 10.248], [4.731, 3.863, 5.748], [7.816, 4.254, 11.347], [4.43, 4.856, 9.595], [4.02, 1.155, 5.219], [4.961, 2.05, 10.72], [2.385, 7.413, 11.269], [5.233, 8.466, 11.789], [8.201, 5.135, 7.054], [9.337, 1.757, 5.625], [6.716, 5.608, 6.485], [1.608, 1.353, 13.16], [8.079, 3.522, 7.082], [2.84, 0.066, 7.257], [6.01, 0.874, 8.247], [5.607, 5.493, 10.527], [5.057, 2.26, 5.905], [9.622, 5.495, 6.284], [8.834, 0.067, 11.46], [7.524, 2.783, 12.054], [3.342, 8.028, 7.532], [1.396, 0.926, 5.177], [5.08, 5.308, 6.473], [2.365, 5.781, 11.653], [9.182, 8.621, 17.285], [7.493, 1.018, 7.568], [3.921, 10.489, 13.551], [7.353, 6.888, 11.896], [1.676, 6.366, 6.072], [4.594, 3.259, 9.74], [6.699, 8.242, 11.225], [6.955, 7.92, 9.607], [4.261, 6.503, 5.674], [3.58, 9.42, 9.623], [1.863, 7.242, 17.782], [0.707, 5.04, 6.421], [10.057, 8.834, 9.443], [0.707, 1.94, 7.45], [2.193, 9.814, 11.733], [5.08, 1.998, 7.518], [5.905, 2.516, 11.949], [9.15, 4.786, 21.284], [5.681, 10.441, 19.12], [7.668, 9.294, 17.38], [3.899, 2.199, 22.389], [7.399, 2.2, 22.391], [5.666, 8.176, 14.648], [5.648, 6.148, 22.764], [1.259, 8.237, 16.033], [2.203, 10.198, 19.189], [4.906, 7.758, 17.777], [3.191, 8.613, 15.616], [8.028, 1.622, 15.309], [0.395, 8.923, 21.008], [9.151, 3.344, 22.813], [3.898, 8.922, 21.004], [1.073, 9.702, 14.554], [2.161, 1.314, 17.247], [3.903, 6.2, 20.805], [9.195, 10.427, 19.256], [2.141, 4.93, 19.119], [7.393, 8.921, 21.006], [9.143, 10.035, 21.291], [7.397, 6.202, 20.805], [9.144, 0.9, 22.763], [8.861, 5.692, 14.084], [0.34, 6.146, 18.695], [5.646, 10.038, 21.294], [7.403, 3.672, 20.997], [2.148, 3.342, 22.807], [0.54, 0.611, 18.531], [4.093, 2.671, 18.145], [7.304, 4.661, 14.87], [9.556, 7.875, 15.879], [0.399, 6.203, 20.804], [5.651, 4.788, 21.282], [5.647, 0.903, 22.77], [0.395, 7.445, 22.394], [0.409, 2.625, 18.386], [3.897, 7.446, 22.394], [0.351, 4.838, 17.076], [9.143, 8.59, 22.818], [5.414, 5.076, 19.129], [5.681, 3.921, 17.51], [3.804, 4.974, 17.056], [5.76, 8.982, 16.487], [0.397, 2.199, 22.387], [2.146, 6.146, 22.76], [3.901, 3.67, 20.995], [2.147, 0.9, 22.76], [0.395, 0.951, 20.804], [9.492, 7.586, 18.474], [7.479, 0.742, 18.695], [7.393, 7.446, 22.395], [7.187, 2.799, 18.411], [2.202, 3.446, 17.428], [2.146, 10.034, 21.288], [3.851, 0.72, 18.473], [3.855, 6.31, 18.6], [0.045, 9.627, 17.224], [6.372, 2.939, 15.699], [6.598, 5.431, 16.488], [9.99, 1.46, 14.686], [3.904, 0.951, 20.806], [2.146, 8.589, 22.816], [9.215, 3.473, 17.771], [9.246, 4.862, 19.163], [7.394, 0.952, 20.807], [0.399, 3.672, 20.993], [5.644, 8.593, 22.823], [2.15, 4.786, 21.282], [9.147, 6.148, 22.762], [5.649, 3.346, 22.808], [2.113, 3.743, 15.44], [6.082, 5.007, 13.196], [0.288, 4.701, 14.563], [4.666, 0.093, 16.747], [8.91, 3.721, 15.807], [4.416, 4.195, 13.328], [9.883, 10.354, 12.643], [7.051, 0.013, 15.01], [2.941, 5.526, 15.553], [7.94, 2.881, 13.575], [6.125, 9.922, 13.574], [3.76, 8.068, 13.573], [3.199, 0.184, 15.51], [10.124, 4.451, 11.014], [8.758, 7.538, 14.269]]}, "structure_after_r2SCAN": {"cell_angstrom": [10.5, 10.5, 28.0], "elements": "O O Si O O O O O O Si Si O Si Si Si O O O Si O O O Si O O O Si Si O O Si O O O Si O Si O O Si O O O O O Si O Si O Si Si O O Si Si Si O O O O O Si O O O O Si Si O O O O Hf O O Hf Hf O O Hf O O O Hf O O O O O O O O O Hf O O O Hf Hf O O Hf O Hf O O Hf O Hf O Hf O O O Hf O Hf Hf O O O O O Hf Hf O Hf Hf Hf Hf O O O O O O Hf O O O O Hf O O O O Th O O Li O O Li O Li Th Li Li Li", "tags": "011110111000001011111011111000010110111000100010011000110110111011010101211221211111222112112222112221111222212121111222221121121111112211222222111111111111111", "positions_angstrom": [[4.499, 5.243, 8.002], [0.459, 2.887, 10.123], [6.725, 5.498, 11.782], [9.082, 1.74, 17.182], [3.6, 5.927, 12.873], [5.368, 9.921, 7.832], [1.914, 6.997, 14.871], [1.169, 9.011, 9.448], [1.145, 5.215, 12.187], [0.792, 3.009, 8.652], [7.914, 2.068, 6.378], [8.447, 5.785, 8.511], [2.76, 0.124, 5.638], [0.438, 2.083, 5.868], [8.432, 7.316, 9.099], [2.792, 8.955, 5.224], [3.651, 1.612, 11.246], [9.566, 7.554, 10.287], [0.5, 0.477, 13.694], [9.258, 8.368, 8.092], [9.455, 10.276, 9.936], [0.823, 3.657, 5.483], [2.4, 8.886, 10.504], [5.926, 1.027, 9.836], [7.619, 9.63, 11.718], [8.413, 1.675, 11.335], [3.012, 0.73, 12.452], [3.788, 9.513, 8.025], [1.086, 4.467, 7.934], [6.609, 2.054, 5.373], [2.963, 7.455, 6.055], [3.075, 5.158, 10.283], [4.731, 3.863, 5.748], [7.815, 4.309, 11.325], [4.522, 4.897, 9.62], [4.02, 1.155, 5.219], [5.084, 2.097, 10.729], [2.38, 7.44, 11.183], [5.26, 8.539, 11.746], [8.201, 5.135, 7.054], [9.337, 1.757, 5.625], [6.716, 5.608, 6.485], [1.681, 1.448, 13.015], [8.079, 3.522, 7.082], [2.84, 0.066, 7.257], [6.01, 0.874, 8.247], [5.662, 5.609, 10.529], [5.057, 2.26, 5.905], [9.622, 5.495, 6.284], [8.881, 0.128, 11.414], [7.602, 2.853, 12.08], [3.342, 8.028, 7.532], [1.396, 0.926, 5.177], [5.08, 5.308, 6.473], [2.521, 5.863, 11.678], [9.517, 8.944, 17.332], [7.493, 1.018, 7.568], [4.111, 10.769, 13.518], [7.396, 6.961, 11.893], [1.676, 6.366, 6.072], [4.828, 3.325, 9.737], [6.741, 8.313, 11.231], [7.038, 7.98, 9.607], [4.261, 6.503, 5.674], [3.617, 9.446, 9.611], [2.231, 7.541, 17.798], [0.707, 5.04, 6.421], [10.084, 8.885, 9.438], [0.707, 1.94, 7.45], [2.424, 9.832, 11.801], [5.08, 1.998, 7.518], [6.008, 2.477, 11.995], [9.536, 5.161, 21.316], [6.05, 10.804, 19.163], [8.007, 9.606, 17.407], [4.284, 2.574, 22.422], [7.784, 2.575, 22.424], [5.794, 8.462, 14.649], [6.033, 6.523, 22.797], [1.575, 8.587, 16.127], [2.568, 10.556, 19.211], [5.236, 8.083, 17.774], [3.419, 9.114, 15.682], [8.274, 1.81, 15.332], [0.78, 9.297, 21.04], [9.537, 3.718, 22.846], [4.284, 9.296, 21.038], [1.258, 9.755, 14.387], [2.53, 1.668, 17.27], [4.288, 6.575, 20.838], [9.566, 10.792, 19.275], [2.497, 5.246, 19.128], [7.778, 9.295, 21.039], [9.529, 10.409, 21.324], [7.782, 6.576, 20.838], [9.53, 1.275, 22.796], [9.102, 5.98, 14.076], [0.694, 6.463, 18.74], [6.032, 10.413, 21.327], [7.788, 4.046, 21.03], [2.533, 3.716, 22.84], [0.898, 0.962, 18.572], [4.449, 3.019, 18.184], [7.607, 4.853, 14.847], [9.874, 8.147, 15.945], [0.784, 6.577, 20.837], [6.037, 5.163, 21.315], [6.033, 1.278, 22.803], [0.781, 7.82, 22.427], [0.729, 2.963, 18.352], [4.282, 7.821, 22.426], [0.671, 5.197, 17.051], [9.528, 8.964, 22.851], [5.8, 5.44, 19.152], [6.048, 4.253, 17.571], [4.192, 5.308, 17.086], [6.078, 9.321, 16.471], [0.782, 2.573, 22.42], [2.532, 6.521, 22.793], [4.286, 4.045, 21.028], [2.532, 1.274, 22.794], [0.78, 1.326, 20.837], [9.895, 7.946, 18.532], [7.838, 1.1, 18.75], [7.779, 7.82, 22.428], [7.572, 3.166, 18.466], [2.574, 3.777, 17.449], [2.532, 10.408, 21.322], [4.225, 1.071, 18.537], [4.226, 6.649, 18.643], [0.374, 9.978, 17.23], [6.698, 3.181, 15.788], [7.015, 5.686, 16.474], [10.103, 1.424, 14.584], [4.29, 1.326, 20.839], [2.532, 8.964, 22.849], [9.54, 3.81, 17.734], [9.636, 5.173, 19.167], [7.78, 1.326, 20.84], [0.784, 4.046, 21.026], [6.029, 8.967, 22.856], [2.536, 5.16, 21.315], [9.533, 6.523, 22.795], [6.035, 3.72, 22.841], [2.492, 4.111, 15.445], [6.206, 5.075, 13.251], [0.594, 5.131, 14.652], [5.022, 0.436, 16.808], [9.294, 3.943, 15.711], [4.438, 4.471, 13.694], [10.035, 10.366, 12.488], [7.234, 0.224, 15.045], [3.219, 5.892, 15.708], [8.099, 3.023, 13.57], [6.193, 10.217, 13.62], [3.848, 8.313, 13.65], [3.567, 0.586, 15.597], [10.355, 4.343, 11.201], [8.958, 7.808, 14.4]]}, "run_times": ["melt and quench of 2 cells with the learned potential PET-MAD, 64 runs (159 atoms): 2,558 to 6,768 s each on 4 vCPUs (AMD EPYC, Intel Xeon).", "r²SCAN relaxation, 128 runs (159 atoms): 116 to 1,027 s each on 16 vCPUs (AMD EPYC, Intel Xeon).", "HSE06 single point, 4 runs (159 atoms): 545 to 753 s each on 16 vCPUs (Intel Xeon)."]}